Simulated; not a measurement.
{"formula": "AgNb3Se6", "space_group": "P6_3/mcm", "property": "electric field gradients and quadrupole couplings", "method": {"name": "r²SCAN", "program": "dft", "known_error": "In our tests on 74 crystals, none a known magnet or with a U, 83 quadrupole couplings lay typically 10% from the measured ones, but small ones can be far off, and in four salts with nearly degenerate d orbitals Fe's Mössbauer splittings were mostly 1.6 to 3 times too large."}, "notes": ["The gradients are for atoms at rest. Vzz is the tensor's principal value of largest size. A coupling is the size of eQVzz/h, for the isotope's tabulated quadrupole moment Q (Stone, IAEA, INDC(NDS)-0833, 2021). A site's number counts its element's sites in the structure's order.", "The gradients are those of the magnetic state, whose order, uneven filling of the orbitals or slight distortion can give a site a gradient or an asymmetry that the structure's symmetry forbids. Where it makes a site's atoms differ, the largest is given. An NQR line leaves out the hyperfine field of that order, which would split it."], "caution": "Some of these results are doubtful; see the notes after them.", "structure": {"cell": {"a": 6.09, "c": 14.066}, "sites": [["Ag", "2b", 0, 0, 0], ["Nb", "2a", 0, 0, 0.25], ["Nb", "4c", "1/3", "2/3", 0.25], ["Se", "12k", 0.3394, 0, 0.1328]], "relaxed_in": "r²SCAN", "starting_structure": "a guess, made by putting other elements into another crystal's structure, and relaxing or resizing it with learned potentials"}, "values": {"sites": {"Ag": {"Vzz_1e21_V_per_m2": -2.03, "asymmetry": 0.07}, "Nb1": {"Vzz_1e21_V_per_m2": -3.49, "asymmetry": 0.05, "Vzz_axis": "along c", "isotope": "93Nb", "quadrupole_coupling_size_MHz": 27.0, "highest_NQR_line_MHz": 4.49}, "Nb2": {"Vzz_1e21_V_per_m2": -5.42, "asymmetry": 0.06, "Vzz_axis": "along c", "isotope": "93Nb", "quadrupole_coupling_size_MHz": 41.9, "highest_NQR_line_MHz": 6.99}, "Se": {"Vzz_1e21_V_per_m2": -6.08, "asymmetry": 0.95}}}, "ground_state": {"method": "r²SCAN", "program": "dft", "energy_above_hull_meV_per_atom": 18, "magnetic_order": "antiferromagnetic"}, "notes_on_the_results": {"notes": ["By Löwdin's projections, Nb1's d orbitals hold 4.11 electrons, and dxy + dx²−y² − (dxz + dyz)/2 − dz² is +0.05, with z along the axis of Vzz; Nb2's d orbitals hold 4.14 electrons, and dxy + dx²−y² − (dxz + dyz)/2 − dz² is +0.01, with z along the axis of Vzz. These counts move charge from anions to cations, so they compare only between sites with like neighbours, and to about 0.03 electron. A positive imbalance makes Vzz more positive, but uneven p orbitals, which aren't counted, often outweigh it.", "At Ag and Se, a coarser mesh of k-points may change the gradient by up to a quarter, or by 0.04 × 10²¹ V/m² where it is small.", "Where the asymmetry is near 1, Vzz's sign and axis say little.", "The remaining notes are on the crystal's structure and ground state.", "Only some starts reach its moments, and DFT often gives such a metal moments that the real one lacks, so this one's may not be real.", "In its magnetic order, a distortion shifts atoms by up to 0.02 Å, which is averaged out in the structure that is given."]}, "run_times": {"this_property": ["r²SCAN single point with electric field gradients, 2 runs (40 atoms, spin-polarised): 4.3 min (60 k-points) and 4.7 min (120 k-points) on 16 vCPUs.", "r²SCAN single point (40 atoms, 128 k-points, spin-polarised): 10 min on 16 vCPUs (AMD EPYC).", "Together these used 5.2 vCPU-hours."]}}